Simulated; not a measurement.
{"material": "amorphous Ge₃₂Sb₁₅Te₅₃", "nominal_atomic_percent": {"Ge": 32.0, "Sb": 15.0, "Te": 53.0}, "how_its_cells_were_made": "A learned potential (a NEP) cooled 6 melts of about 100 atoms (starting temperature 1200 K) at 0.7 to 2.1 K/ps, under 0.3 GPa, and another, PET-MAD, annealed them. VASP, in r²SCAN+rVV10 without spin, then relaxed each glass's atoms and volume at 0 K. The melts were cooled under a load, which was chosen to bring six trial glasses near their measured densities. So fast a quench leaves more disorder than a real glass has, and the composition may really crystallise or unmix.", "cell": "Number 1 of 6. One cell's values scatter about the glass's.", "atoms_in_the_cell": {"Ge": 31, "Sb": 14, "Te": 51}, "structure": {"method": "A learned potential's quench, last relaxed in r²SCAN+rVV10 by our DFT code.", "cubic_cell_side_angstrom": 14.643, "positions_angstrom": {"Ge": [[0.09, 14.41, 3.37], [8.58, 0.54, 13.2], [0.73, 1.35, 7.34], [12.16, 3.98, 7.84], [8.45, 13.89, 0.76], [8.7, 5.17, 0.89], [2.94, 3.31, 6.05], [12.71, 12.78, 13.57], [9.66, 1.23, 7.29], [7.81, 4.68, 8.33], [2.75, 1.84, 4.06], [0.36, 13.74, 13.09], [5.02, 4.52, 5.33], [9.71, 4.22, 4.71], [1.37, 2.74, 11.39], [9.62, 12.0, 7.45], [4.02, 5.65, 9.94], [12.92, 7.06, 5.26], [0.59, 13.77, 8.79], [0.79, 6.66, 12.71], [1.72, 13.62, 11.0], [7.24, 12.64, 7.74], [5.51, 6.25, 3.55], [13.5, 7.82, 1.38], [1.14, 8.14, 2.1], [7.27, 7.1, 7.75], [9.15, 14.4, 5.09], [1.4, 10.54, 9.3], [0.84, 10.39, 13.33], [7.67, 13.12, 12.08], [14.21, 4.93, 4.43]], "Sb": [[4.22, 0.07, 14.11], [3.86, 3.56, 0.6], [11.8, 1.85, 2.04], [8.6, 8.36, 5.75], [6.41, 10.23, 5.03], [1.43, 8.98, 5.86], [12.79, 11.22, 4.19], [11.52, 6.28, 12.69], [5.51, 12.19, 13.45], [7.48, 9.0, 9.68], [8.11, 10.07, 14.24], [7.28, 5.79, 12.21], [12.17, 2.49, 13.8], [13.42, 7.17, 9.33]], "Te": [[9.4, 6.85, 10.66], [9.24, 10.99, 11.83], [6.12, 2.27, 13.97], [13.7, 11.72, 9.59], [1.17, 10.47, 3.4], [5.19, 7.74, 11.29], [2.63, 13.9, 3.94], [3.47, 0.89, 11.4], [6.51, 13.92, 5.56], [7.05, 3.17, 6.32], [0.49, 1.63, 13.77], [13.24, 9.45, 6.54], [11.22, 0.18, 12.46], [12.91, 8.7, 11.69], [9.74, 7.74, 0.05], [10.79, 6.06, 6.53], [11.08, 13.85, 8.47], [6.78, 14.17, 9.78], [9.52, 3.84, 13.26], [1.87, 6.08, 3.52], [9.92, 3.35, 9.3], [9.84, 11.7, 1.21], [9.81, 11.71, 4.81], [5.1, 6.05, 0.96], [10.14, 9.67, 8.41], [8.07, 6.61, 3.58], [5.12, 2.43, 3.16], [4.76, 6.58, 7.29], [3.12, 11.36, 11.09], [2.17, 11.45, 6.96], [6.06, 13.07, 1.51], [5.65, 10.53, 7.82], [8.98, 1.08, 2.64], [11.06, 4.66, 2.28], [13.63, 4.88, 10.97], [13.04, 9.97, 0.07], [11.65, 8.08, 3.2], [1.85, 12.47, 0.2], [12.82, 13.46, 1.64], [0.39, 2.38, 2.86], [4.45, 8.62, 3.93], [6.19, 3.91, 10.31], [2.4, 8.48, 14.49], [3.36, 1.9, 8.15], [13.9, 5.57, 0.09], [13.84, 1.32, 9.57], [13.34, 13.71, 5.48], [0.76, 4.55, 6.83], [2.87, 4.74, 12.69], [1.54, 7.93, 9.2], [11.66, 2.29, 5.76]]}}, "density": {"method": "The volume that VASP's r²SCAN+rVV10 gave after the learned potential's quench.", "known_error": "It was about 4% under the measured density in 32 chalcogenide glasses and films.", "g_per_cm3": 5.53}, "thermal_conductivity": {"method": "Calculated by the harmonic theory of Allen and Feldman, in r²SCAN+rVV10 without spin, by our plane-wave PAW DFT code. That relaxed the cell's atoms again at its volume, to 0.003 eV/Å, and found its force constants by perturbation theory, at 300 eV and Γ. They were interpolated to 4×4×4 wavevectors. The long-ranged forces of the Born charges are left out in this cell, where the filled and empty levels at that k-point, which may be a defect's, lie within 0.5 eV, and the levels there are smeared by 0.05 eV. A mode's diffusivity sums its couplings to the others by the heat flux, and we gave that sum's delta function a Gaussian's standard deviation of 0.31 meV, which is four spacings of the lower half of the modes. The modes have Bose–Einstein statistics, and the structure is frozen at every temperature. Anharmonicity, the long free paths of sound waves, any electrons' heat and a film's interfaces are left out.", "known_error": "It usually reads low, and it failed its check on changes. For about 35 chalcogenide glasses and films at room temperature, it gave a median of about 0.75 of the measured value, and 0.6 to 1.15 for eight in ten. Most bulk selenides read about 0.7, as did Ge₂Sb₂Te₅, the best-measured film, while one laboratory's films and two Te-rich glasses mostly read high. It followed the changes among bulk Ge–Ga–Se glasses, but among like tellurides it did worse than assuming none. Other temperatures are unchecked, and many such glasses soften or crystallise below 600 K.", "at_300_k_w_per_m_k": 0.151, "along_x_y_and_z_at_300_k_w_per_m_k": [0.131, 0.16, 0.161], "by_temperature_w_per_m_k": {"100 K": 0.141, "150 K": 0.147, "200 K": 0.149, "250 K": 0.15, "300 K": 0.151, "400 K": 0.151, "500 K": 0.152, "600 K": 0.152}}, "notes_on_the_results": {"remarks": ["4 of the 6 melts showed Bragg peaks at first, and ended amorphous only when cooled again, faster."]}, "run_times": ["r²SCAN+rVV10 relaxation, perturbation theory and Allen–Feldman sums in our DFT code (96 atoms): 886 s on 16 vCPUs (AMD EPYC)."]}